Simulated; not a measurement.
{"formula": "SrAuSn2", "space_group": "P2_1/m", "property": "Mössbauer parameters", "of": {"nucleus": "119Sn"}, "method": {"name": "r²SCAN", "program": "dft", "known_error": "In our tests its isomer shifts missed 27 measured ones by 0.12 mm/s on average, and its splittings were typically a quarter off, and too large for tin(II)."}, "notes": ["The parameters are for atoms at rest. Velocities are for the γ ray of 23.87 keV. The splitting has the sign of eQVzz, for the excited level's tabulated quadrupole moment Q of −132 mb (Stone, IAEA, INDC(NDS)-0833, 2021). A site's number counts its element's sites in the structure's order.", "The isomer shift is against CaSnO₃ or SnO₂, from the density at the nucleus by a straight line that is fitted to the measured shifts of 27 sites. How well it ranks similar crystals hasn't been tested.", "Spin–orbit coupling is left out, which can move the gradients at and beside Au and Sn. In our tests it moved some heavy elements' by next to nothing, and Bi's in Bi₂Se₃ by over half.", "The remaining notes are on the crystal's structure and ground state.", "r²SCAN puts grey tin, the reference for Sn, about 0.1 eV per atom too far below white tin, the metal (against the real difference in Mehl et al., arXiv:2010.07168). So a metal's formation energy can be about 0.1 eV too high for each Sn atom, as our fit to measured intermetallics also finds, with a wide scatter. That changes its energy above the hull only where elemental Sn is a competing phase."], "structure": {"cell": {"a": 4.707, "b": 4.609, "c": 10.36, "beta": 101.76}, "sites": [["Sr", "2e", 0.1271, 0.25, 0.2173], ["Au", "2e", 0.3494, 0.25, 0.6617], ["Sn", "2e", 0.3967, 0.25, 0.9243], ["Sn", "2e", 0.7632, 0.25, 0.4997]], "relaxed_in": "r²SCAN", "starting_structure": "a calculated one from the Alexandria database"}, "values": {"sites": {"Sn1": {"isomer_shift_mm_per_s": 1.97, "quadrupole_splitting_mm_per_s": 0.81, "Vzz_1e21_V_per_m2": -9.46, "asymmetry": 0.45, "Vzz_axis": "at 25° to its shortest bond (to Au)"}, "Sn2": {"isomer_shift_mm_per_s": 2.18, "quadrupole_splitting_mm_per_s": 1.24, "Vzz_1e21_V_per_m2": -14.8, "asymmetry": 0.3, "Vzz_axis": "at 49° to its shortest bond (to Au)"}}, "mean_isomer_shift_mm_per_s": 2.08}, "ground_state": {"method": "r²SCAN", "program": "dft", "energy_above_hull_meV_per_atom": 6, "magnetic_order": "none"}, "notes_on_the_results": {"notes": ["By Löwdin's projections, Sn1's valence shell holds 1.36 s and 2.90 p electrons, of which the p orbital along the axis of Vzz holds 1.08 electrons, and the two across it 0.91 each on average; Sn2's valence shell holds 1.52 s and 2.81 p electrons, of which the p orbital along the axis of Vzz holds 1.11 electrons, and the two across it 0.85 each on average. These counts move charge from anions to cations, so they compare only between sites with like neighbours, and to about 0.03 electron. In our tests such counts followed large changes of a gradient, but not always those of about 10%. In a few test crystals an s electron was worth about +3.6 mm/s of shift, and a p electron −0.4."]}, "run_times": {"this_property": ["r²SCAN single point with electric field gradients, 2 runs (8 atoms): 16 s (880 k-points) and 35 s (1,848 k-points) on 16 vCPUs (AMD EPYC).", "r²SCAN single point (8 atoms, 420 k-points): 16 s on 16 vCPUs (AMD EPYC).", "Together these used 18 vCPU-minutes."]}}